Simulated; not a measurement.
{"formula": "TiAu2", "space_group": "I4/mmm", "property": "relaxed structure and ground state", "method": {"name": "PBE", "program": "VASP 6.6.1", "in_general": "The crystal is relaxed with density functional theory in VASP, a plane-wave PAW code, using PBE, a GGA functional, with spin. DFT starts from a learned potential's guess (PET-MAD or PET-OMat) where that lies near the starting structure, and from the starting structure too where the guess goes far. A few collinear magnetic orders are tried wherever a moment survives, and the relaxation keeps the starting symmetry unless such an order lowers it. All this is at 0 K, for perfectly ordered crystals, without zero-point energy, spin–orbit coupling, a Hubbard U or long-range dispersion forces. VASP gives the energies, forces and stresses, and our own optimiser moves the atoms and the cell, with the stress corrected for the finite cutoff."}, "values": {"volume_Å3_per_atom": 17.22, "density_g_per_cm3": 14.2, "formation_energy_eV_per_atom": -0.45, "band_gap_eV": 0.0, "magnetic_order": "antiferromagnetic", "net_spin_moment_μB_per_formula_unit": 0.0, "largest_atomic_spin_moment_μB": 0.47}, "structure": {"cell": {"a": 3.463, "c": 8.615}, "sites": [["Ti", "2a", 0, 0, 0], ["Au", "4e", 0, 0, 0.3356]], "relaxed_in": "PBE", "starting_structure": "a calculated one from the Materials Project", "before_relaxation": {"space_group": "I4/mmm", "cell": {"a": 3.437, "c": 8.579}, "sites": [["Ti", "2a", 0, 0, 0], ["Au", "4e", 0, 0, 0.3356]]}}, "notes_on_the_results": {"notes": ["Relaxed TiAu₂: space group I4/mmm, 3 atoms in the primitive cell, 17.22 Å³ per atom, 14.20 g/cm³", "Neighbours: Ti has 10 Au (8 at 2.83 and 2 at 2.89 Å) and 4 Ti at 3.46 Å. Au has 5 Ti (4 at 2.83 and 1 at 2.89 Å) and 5 Au (1 at 2.83 and 4 at 2.86 Å).", "Formation energy: −0.450 eV per atom, from hcp Ti (space group P6_3/mmc) and fcc Au (space group Fm-3m).", "Magnetism: antiferromagnetic, with no net moment. Spins are parallel out to 4.90 Å, and opposed in all of the Ti–Ti pairs at 4.95 Å and in none at 6.93 Å. The spins form alternating (001) layers, 4.3 Å apart. The moments within atomic spheres, whose radii are about 0.4 of each atom's shortest bond and so grow with it, are Ti ±0.47 μB. DFT often gives a metal weak moments that the real one lacks, so these may not be real.", "This is the lowest state found from five collinear starts. On the structure relaxed from parallel spins, rougher runs with fewer k-points give the states these energies in meV per Ti, by the share of Ti–Ti pairs that are opposed: this order (none at 3.46 Å and all at 4.95 Å), −10.2; parallel (0.3 μB on Ti), 0; half at 3.46 Å and half at 4.95 Å (0.3 μB on Ti), +6.9; no moments, +13.8. With each relaxed and with the full k-points, this state lies 9.3 meV per Ti below parallel spins.", "Band gap (PBE): none, so it is a metal. The density of states at the Fermi level, averaged over about 0.1 eV, is 0.49 per eV per atom."]}, "run_times": {"this_calculation": ["VASP, PBE single point, 8 runs: from 15 s (3 atoms, 512 k-points, light settings) to 2.1 min (6 atoms, 256 k-points, spin-polarised, light settings) on 16 vCPUs, summing to 7.7 min.", "The learned potential PET-OMat, finite-difference Hessian to precondition DFT's relaxation, 4 runs: from 10 s (6 atoms) to 12 s (3 atoms) on 4 vCPUs (AMD EPYC), summing to 44 s.", "VASP, PBE relaxation, 4 runs (spin-polarised): from 57 s (3 atoms, 400 k-points, 3 steps) to 4.4 min (6 atoms, 1,024 k-points, 2 steps) on 16 vCPUs, summing to 8.5 min.", "VASP, PBE single point with band energies (6 atoms, 1,024 k-points, bands at 121 k-points, spin-polarised): 4.3 min on 16 vCPUs (Intel Xeon).", "Together these used 5.5 vCPU-hours."]}}